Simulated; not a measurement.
{"formula": "CdGeAsP", "space_group": "I2_12_12_1", "property": "electric field gradients and quadrupole couplings", "method": {"name": "r²SCAN", "program": "dft", "known_error": "In our tests on 74 crystals, 83 quadrupole couplings of various elements lay typically 10% from the measured ones, and within 25% four times in five, though small ones can be far off."}, "notes": ["The gradients are for atoms at rest. Vzz is the tensor's principal value of largest size. A coupling is the size of eQVzz/h, for the isotope's tabulated quadrupole moment Q (Stone, IAEA, INDC(NDS)-0833, 2021)."], "structure": {"cell": {"a": 5.822, "b": 5.905, "c": 11.08}, "sites": [["Cd", "4c", 0, 0.25, 0.1162], ["Ge", "4c", 0, 0.25, 0.622], ["As", "4a", 0.2748, 0, 0.25], ["P", "4b", 0.25, 0.5369, 0]], "relaxed_in": "r²SCAN", "starting_structure": "a calculated one from the Materials Project"}, "values": {"sites": {"Cd": {"Vzz_1e21_V_per_m2": 4.8, "asymmetry": 0.7}, "Ge": {"Vzz_1e21_V_per_m2": -0.25, "asymmetry": 0.54, "isotope": "73Ge", "quadrupole_coupling_size_MHz": 1.17, "highest_NQR_line_MHz": 0.19}, "As": {"Vzz_1e21_V_per_m2": -17.3, "asymmetry": 0.77, "Vzz_axis": "at 86° to its shortest bond (to Ge)", "isotope": "75As", "quadrupole_coupling_size_MHz": 130, "highest_NQR_line_MHz": 71.4}, "P": {"Vzz_1e21_V_per_m2": -7.28, "asymmetry": 0.75}}}, "ground_state": {"method": "r²SCAN", "program": "dft", "energy_above_hull_meV_per_atom": 6, "magnetic_order": "none"}, "notes_on_the_results": {"notes": ["By Löwdin's projections, As's p orbital along the axis of Vzz holds 1.60 electrons, and the two across it 1.18 each on average. These counts move charge from anions to cations, so they compare only between sites with like neighbours, and to about 0.03 electron. They can explain a change of tens of percent in a gradient, but no smaller one.", "The remaining notes are on the crystal's structure and ground state.", "At its size, the gap in r²SCAN is typically 20 to 40% too narrow, by our tests, and can be under half the real one."]}, "run_times": {"this_property": ["r²SCAN single point with electric field gradients (8 atoms, 200 k-points): 13 s on 4 vCPUs (Intel Xeon).", "r²SCAN single point (8 atoms, 200 k-points): 17 s on 4 vCPUs (Intel Xeon).", "Together these used 2.0 vCPU-minutes."]}}